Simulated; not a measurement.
{"formula": "Zn2Ga", "space_group": "Cmcm", "property": "relaxed structure and formation energy", "method": {"name": "r²SCAN", "program": "dft", "known_error": "On alloys and other crystals with few anions or none in our tests, it missed measured formation enthalpies by 0.05 eV per atom and volumes by 1.5% on average. Its competing phases and elements may have used any of our builds. Put on one zero, their energies agreed within 0.13 meV per atom in nine of ten, but about one magnetic run in fifty ended in another state."}, "notes": ["A learned potential took the relaxation's first steps, and DFT finished it. No distortion of lower symmetry was looked for, except any that an order of spins or orbitals brings, so the crystal may be unstable against one.", "The hull is built from a list of measured and predicted phases of these elements, in the same method. Most of those were relaxed by a learned potential and then loosely by DFT, which in a few left the potential's cell as it was.", "The states at the Fermi level are averaged over about 0.1 eV.", "A label such as Zn1 counts that element's sites, in the structure's order.", "The formation energy is relative to hcp Zn and α-Ga."], "caution": "Some of these results are doubtful; see the notes after them.", "values": {"formation_energy_eV_per_atom": 0.095, "energy_above_hull_meV_per_atom": 95, "cohesive_energy_eV_per_atom": 1.83, "band_gap_eV": 0.0, "states_at_fermi_level_per_eV_per_atom": 0.27, "unenhanced_sommerfeld_coefficient_mJ_per_K2_per_mol_of_atoms": 0.64, "density_g_per_cm3": 7.04, "volume_Å3_per_atom": 15.77, "magnetic_order": "none", "dimensions_of_bonding": 3, "is_polar": false, "nearest_neighbours_Å": {"Zn–Zn": 2.57, "Zn–Ga": 2.65}, "neighbours": {"Zn1": "10 Zn at 2.57 to 3.04 Å and 2 Ga at 2.66 Å [anticuboctahedron]", "Zn2": "8 Zn (2 at 2.57, 2 at 2.82 and 4 at 3.04 Å) and 4 Ga (2 at 2.65 and 2 at 2.85 Å) [anticuboctahedron]", "Ga": "6 Zn (2 at 2.65, 2 at 2.66 and 2 at 2.85 Å) and 6 Ga (2 at 2.82 and 4 at 3.04 Å) [anticuboctahedron]"}, "lowest_mixture_of_other_formulas": [{"formula": "Zn", "share_of_atoms": 0.667}, {"formula": "Ga", "share_of_atoms": 0.333}], "energy_above_that_mixture_meV_per_atom": 95}, "structure": {"cell": {"a": 2.819, "b": 13.288, "c": 5.052}, "sites": [["Zn", "4c", 0, 0.0459, 0.25], ["Zn", "4c", 0, 0.3839, 0.25], ["Ga", "4c", 0, 0.7154, 0.25]], "relaxed_in": "r²SCAN", "before_relaxation": {"source": "a calculated one from the Alexandria database", "space_group": "Cmcm", "cell": {"a": 2.858, "b": 13.762, "c": 5.036}, "sites": [["Zn", "4c", 0, 0.0481, 0.25], ["Zn", "4c", 0, 0.3865, 0.25], ["Ga", "4c", 0, 0.7182, 0.25]]}}, "notes_on_the_results": {"notes": ["Another structure of this formula, one from Alexandria in space group P-3m1, lies 29 meV per atom below the crystal. That structure has a formation energy of 0.066 eV per atom and 15.5 Å³ per atom, and is listed with 3 atoms in its primitive cell. On its own mesh of k-points, that structure's gap is zero in r²SCAN.", "No lower state came from starting with parallel spins."]}, "run_times": {"relaxation_and_ground_state": ["The learned potential PET-MAD, first guess at the structure, which DFT may not use (6 atoms): 13 s on 4 vCPUs (Intel Xeon).", "r²SCAN single point, 5 runs (6 atoms): from 8 s (135 k-points, spin-polarised) to 19 s (360 k-points, spin-polarised, light settings) on 4 vCPUs, summing to 60 s.", "r²SCAN relaxation (6 atoms, 400 k-points, 7 steps): 23 s on 4 vCPUs (Intel Xeon).", "r²SCAN relaxation (6 atoms, 960 k-points, 7 steps): 17 s on 16 vCPUs (Intel Xeon).", "r²SCAN single point with band energies (6 atoms, 450 k-points, bands at 412 k-points): 9 s on 16 vCPUs (Intel Xeon).", "Together these used 13 vCPU-minutes."]}}